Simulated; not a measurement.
{"material": "amorphous SiO₂/largely crystalline HfO₂ with an oxide layer of 75% Al and 25% Ac", "family": "dipole layers between amorphous silica and largely crystalline hafnia", "design": {"dopant": "Ac", "codopant": "Al", "share": 75}, "added_cations_1e14_per_cm2": {"Ac": 1.81, "Al": 5.44}, "method": "Learned potentials made this structure. NEP89 quenched the two films, and PET-MAD relaxed them, and then, with every mass set to 25 u, melted the middle of the stack at 5000 K, held it at 3200 K for 4.5 ps, cooled it to 1400 K in 9 ps and then to 100 K, and relaxed it. r²SCAN at 500 eV (PAW, Γ point, dipole correction) then relaxed it for up to 12 steps, towards 0.12 eV/Å. Atoms tagged 0 stayed where the potentials put them, and those tagged 2 moved as one body. The undoped stacks' and crystalline oxides' values were calculated beforehand in the DFT code, with the same PAW files. A threshold shift is the vacuum step of a blank, which is the same stack with a layer of HfO₂, less this stack's.", "check_against_measurements": "This method missed its check: for six elements, differences between mean shifts were 0.32 V off, where 0.25 was allowed and predicting no change gives 0.44. That supports a large change's direction, and not its size. The other quantities are unchecked. No measured shift was compared for Ac. Measured with Al alone, in other stacks: +40 mV for each 10¹⁴/cm² (Suarez-Segovia et al., IEEE Electron Device Letters), and +0.12 V for 0.56 nm of its oxide (Zheng et al., IEEE Transactions on Electron Devices, 2022).", "limits": "There is no silicon channel, gate metal or fixed charge, and the layer was put at the interface by hand. The potentials have no explicit long-range electrostatics. PET-MAD's energies favour large dipoles more than r²SCAN's do, so it probably exaggerates differences between layers. The slab's free faces can set its gap. The melt's height is fixed by an assumed volume for each oxide, which the added thickness mostly repeats.", "note": "This is one small glass. Its step scatters from glass to glass by 0.6 to 1.2 V, depending on the layer, so only the mean of many is a prediction. A state's shares are as the DFT code divides it among the atoms, and another division would give other shares.", "zero_of_the_shifts": "The blank only adds HfO₂ to HfO₂, which should shift nothing, yet its vacuum step lies 0.26 ± 0.05 V from that of the stack with no layer, for an unknown cause. So the zero of these shifts is unsure by about that much, and those from the blank were mostly more negative than the measured ones. This layer's mean shift is negative from the blank and positive from the stack with no layer, so the calculation doesn't show which way it moves a threshold.", "threshold_shift_of_all_cells_V": {"mean": -0.082, "standard_error": 0.082, "cells": 128, "mean_from_the_stack_with_no_layer": 0.183}, "r2SCAN": {"vacuum_step_hafnia_less_silica_eV": -2.355, "slab_gap_eV": 3.217, "highest_filled_state_shares": {"O": 0.93, "Si": 0.01, "Hf": 0.01, "Al": 0.02, "Ac": 0.04}, "lowest_empty_state_shares": {"O": 0.4, "Si": 0.0, "Hf": 0.6, "Al": 0.0, "Ac": 0.0}, "threshold_shift_V": 0.526, "largest_force_left_eV_per_angstrom": 0.113, "dopants": {"Ac": {"effective_coordination_number": 4.49, "oxygen_bond_angstrom": 2.488, "share_of_its_oxygens_on_Si": 0.56, "share_of_its_oxygens_on_Hf": 0.33}, "Al": {"effective_coordination_number": 3.84, "oxygen_bond_angstrom": 1.765, "share_of_its_oxygens_on_Si": 0.42, "share_of_its_oxygens_on_Hf": 0.42}}, "Si_O_Si_bridges": 43, "oxygens_on_one_Si": 10, "O_O_bonds": 0}, "structure_from_the_learned_potentials": {"cell_angstrom": [10.5, 10.5, 29.0], "elements": "O O Si O O Si O O O O Si Si O Si O O Si Si Si O Si O O O Si Si O O O O Si Si O O O O Si O O O O O Si O Si Si O Si O O O O Si O O O O O O O O Si O Si Si Si O O Si O O O O O Hf O O O O O O Hf Hf Hf Hf O Hf Hf O O O O O O O Hf O Hf O O O O O O Hf O Hf Hf O O Hf O Hf O O O O O Hf Hf Hf O O Hf O O O Hf O O O Hf Hf O O Hf O O O O Hf Hf O O Al O O O O O Al O Al O Al O Ac Al O O Ac O Al O", "tags": "10011100110111100111001010010100011010000001010000110001011001111111010121122121211112211111222221211221122211222122111111112222111221221211222211111111111111111111", "positions_angstrom": [[0.972, 4.927, 13.652], [4.109, 6.675, 7.483], [1.584, 4.051, 8.007], [8.985, 9.274, 12.298], [6.737, 5.033, 11.372], [0.934, 3.592, 12.818], [2.352, 7.379, 5.73], [8.678, 5.124, 7.624], [3.518, 2.278, 9.959], [8.682, 3.37, 9.7], [1.629, 8.667, 6.451], [7.098, 4.391, 12.81], [0.649, 9.827, 13.514], [1.771, 8.983, 9.65], [6.733, 0.007, 12.232], [1.655, 8.47, 8.077], [7.398, 9.168, 8.54], [3.836, 7.64, 11.581], [8.13, 10.277, 11.392], [9.305, 0.889, 14.966], [3.836, 0.393, 6.308], [2.869, 3.189, 7.539], [0.628, 2.248, 16.408], [0.127, 3.354, 7.842], [10.107, 2.29, 15.139], [7.943, 5.652, 6.26], [7.91, 9.407, 5.44], [0.515, 9.005, 10.699], [6.96, 10.434, 7.619], [2.926, 8.094, 10.315], [5.672, 6.67, 7.903], [6.789, 10.482, 5.999], [5.194, 10.15, 5.758], [2.219, 0.039, 9.648], [4.429, 8.944, 12.38], [5.534, 3.272, 6.665], [0.073, 8.859, 12.288], [0.074, 8.82, 5.963], [6.182, 8.06, 8.599], [6.534, 6.389, 6.572], [7.602, 4.289, 5.387], [2.514, 9.981, 6.056], [3.943, 3.288, 6.309], [4.786, 0.16, 10.459], [9.007, 8.393, 6.165], [5.076, 10.389, 12.036], [3.984, 0.674, 7.914], [2.973, 6.073, 6.477], [8.116, 2.613, 7.29], [3.692, 1.853, 5.555], [10.275, 3.446, 11.696], [1.826, 4.268, 9.606], [9.042, 3.619, 8.138], [3.614, 4.779, 5.655], [7.008, 1.477, 5.354], [5.133, 6.968, 10.895], [8.846, 6.849, 5.613], [2.319, 3.269, 12.039], [7.779, 2.957, 12.327], [8.65, 8.45, 7.764], [5.913, 5.393, 8.871], [3.639, 0.776, 9.477], [8.968, 1.126, 11.101], [8.927, 2.75, 11.18], [2.942, 3.621, 10.593], [5.504, 5.465, 10.463], [0.299, 7.386, 12.799], [4.209, 4.574, 10.756], [7.038, 2.917, 6.124], [7.758, 9.602, 10.004], [1.665, 5.462, 7.229], [4.592, 0.864, 13.22], [0.517, 6.005, 23.639], [6.806, 4.107, 17.831], [2.954, 4.162, 19.477], [8.158, 7.746, 21.631], [5.437, 0.751, 21.826], [9.712, 6.206, 16.131], [8.202, 2.494, 23.585], [4.169, 9.436, 19.859], [0.512, 2.505, 23.644], [5.505, 9.646, 17.723], [2.92, 7.85, 19.433], [10.364, 5.98, 18.036], [5.868, 5.832, 17.511], [0.51, 9.508, 23.646], [6.91, 4.246, 23.212], [7.831, 7.824, 19.54], [9.163, 7.848, 17.948], [6.798, 0.766, 17.691], [0.678, 9.734, 16.342], [6.687, 7.888, 17.547], [8.158, 4.244, 21.627], [8.202, 9.491, 23.591], [5.437, 4.251, 21.822], [1.66, 7.756, 23.217], [0.187, 0.753, 21.828], [3.024, 0.744, 19.555], [2.908, 7.762, 21.63], [4.188, 2.487, 19.969], [9.329, 9.429, 19.986], [8.158, 0.743, 21.632], [5.437, 7.754, 21.824], [9.36, 2.548, 20.007], [5.513, 2.509, 18.089], [0.185, 7.756, 21.83], [4.322, 2.501, 22.111], [6.908, 7.746, 23.215], [5.274, 9.922, 15.826], [6.752, 6.055, 19.446], [1.658, 0.756, 23.22], [8.207, 5.99, 23.586], [9.573, 2.5, 22.114], [6.867, 2.43, 19.673], [5.761, 2.499, 23.639], [2.953, 9.507, 23.59], [3.978, 7.641, 17.6], [1.74, 2.291, 19.354], [7.943, 4.234, 19.522], [0.094, 9.393, 18.179], [0.096, 2.639, 18.296], [1.699, 9.767, 19.288], [8.591, 8.869, 15.359], [8.034, 0.726, 19.48], [2.908, 4.254, 21.626], [2.958, 6.006, 23.581], [2.955, 2.509, 23.588], [9.575, 6.0, 22.113], [2.087, 7.154, 15.161], [4.117, 0.811, 17.887], [3.654, 6.05, 19.965], [9.571, 9.503, 22.117], [6.906, 0.746, 23.217], [6.807, 9.547, 19.543], [5.764, 5.999, 23.636], [4.325, 6.002, 22.108], [9.336, 6.018, 19.893], [0.187, 4.25, 21.828], [9.331, 4.186, 18.033], [1.204, 7.451, 18.487], [1.662, 4.253, 23.215], [4.32, 9.503, 22.115], [5.76, 9.499, 23.643], [2.908, 0.76, 21.633], [1.602, 6.55, 13.573], [3.238, 3.024, 14.889], [4.332, 4.271, 18.087], [3.044, 6.708, 12.586], [8.966, 3.396, 15.302], [7.292, 5.996, 16.074], [10.052, 9.756, 14.965], [5.567, 2.655, 16.069], [8.637, 5.111, 15.198], [5.851, 3.968, 13.734], [8.23, 7.53, 16.369], [4.564, 5.588, 15.828], [2.758, 0.904, 14.834], [4.704, 3.894, 15.05], [1.338, 4.62, 18.377], [0.641, 2.344, 13.864], [6.759, 1.008, 14.79], [8.158, 5.318, 13.558], [3.433, 6.882, 16.073], [9.656, 0.76, 18.199]]}, "structure_after_r2SCAN": {"cell_angstrom": [10.5, 10.5, 29.0], "elements": "O O Si O O Si O O O O Si Si O Si O O Si Si Si O Si O O O Si Si O O O O Si Si O O O O Si O O O O O Si O Si Si O Si O O O O Si O O O O O O O O Si O Si Si Si O O Si O O O O O Hf O O O O O O Hf Hf Hf Hf O Hf Hf O O O O O O O Hf O Hf O O O O O O Hf O Hf Hf O O Hf O Hf O O O O O Hf Hf Hf O O Hf O O O Hf O O O Hf Hf O O Hf O O O O Hf Hf O O Al O O O O O Al O Al O Al O Ac Al O O Ac O Al O", "tags": "10011100110111100111001010010100011010000001010000110001011001111111010121122121211112211111222221211221122211222122111111112222111221221211222211111111111111111111", "positions_angstrom": [[0.96, 4.88, 13.629], [4.109, 6.675, 7.483], [1.584, 4.051, 8.007], [9.096, 9.188, 12.259], [6.831, 4.914, 11.266], [0.998, 3.568, 12.753], [2.352, 7.379, 5.73], [8.678, 5.124, 7.624], [3.532, 2.233, 9.958], [8.7, 3.311, 9.69], [1.629, 8.667, 6.451], [7.213, 4.347, 12.721], [0.796, 9.809, 13.393], [1.875, 8.872, 9.653], [6.843, -0.104, 12.211], [1.655, 8.47, 8.077], [7.398, 9.168, 8.54], [3.906, 7.594, 11.599], [8.242, 10.196, 11.371], [9.466, 0.863, 14.9], [3.836, 0.393, 6.308], [2.869, 3.189, 7.539], [0.818, 2.252, 16.273], [0.127, 3.354, 7.842], [10.256, 2.263, 15.044], [7.943, 5.652, 6.26], [7.91, 9.407, 5.44], [0.603, 8.875, 10.664], [6.96, 10.434, 7.619], [2.996, 7.901, 10.282], [5.672, 6.67, 7.903], [6.789, 10.482, 5.999], [5.194, 10.15, 5.758], [2.386, -0.096, 9.769], [4.438, 8.984, 12.296], [5.534, 3.272, 6.665], [0.185, 8.781, 12.247], [0.074, 8.82, 5.963], [6.182, 8.06, 8.599], [6.534, 6.389, 6.572], [7.602, 4.289, 5.387], [2.514, 9.981, 6.056], [3.943, 3.288, 6.309], [4.972, 0.18, 10.383], [9.007, 8.393, 6.165], [5.191, 10.378, 11.964], [3.984, 0.674, 7.914], [2.973, 6.073, 6.477], [8.116, 2.613, 7.29], [3.692, 1.853, 5.555], [10.347, 3.402, 11.63], [1.859, 4.259, 9.6], [9.042, 3.619, 8.138], [3.614, 4.779, 5.655], [7.008, 1.477, 5.354], [5.25, 6.915, 11.012], [8.846, 6.849, 5.613], [2.396, 3.289, 12.013], [7.875, 2.876, 12.313], [8.65, 8.45, 7.764], [5.913, 5.393, 8.871], [3.73, 0.737, 9.486], [9.072, 1.055, 11.092], [9.006, 2.678, 11.146], [2.996, 3.605, 10.555], [5.563, 5.435, 10.464], [0.392, 7.336, 12.839], [4.253, 4.563, 10.725], [7.038, 2.917, 6.124], [7.83, 9.557, 9.989], [1.665, 5.462, 7.229], [4.741, 0.921, 13.096], [0.812, 6.007, 23.47], [7.075, 4.095, 17.662], [3.239, 4.168, 19.307], [8.452, 7.748, 21.461], [5.731, 0.752, 21.656], [9.947, 6.194, 15.951], [8.496, 2.496, 23.415], [4.45, 9.439, 19.737], [0.806, 2.507, 23.475], [5.784, 9.65, 17.536], [3.198, 7.862, 19.272], [10.654, 5.982, 17.835], [6.138, 5.827, 17.346], [0.804, 9.509, 23.476], [7.204, 4.247, 23.042], [8.119, 7.818, 19.368], [9.438, 7.836, 17.771], [7.071, 0.782, 17.529], [0.901, 9.738, 16.195], [6.958, 7.867, 17.418], [8.452, 4.245, 21.457], [8.496, 9.493, 23.421], [5.731, 4.252, 21.652], [1.954, 7.758, 23.047], [0.481, 0.755, 21.659], [3.315, 0.742, 19.39], [3.202, 7.764, 21.46], [4.489, 2.491, 19.81], [9.623, 9.412, 19.83], [8.452, 0.744, 21.463], [5.731, 7.756, 21.654], [9.661, 2.57, 19.856], [5.783, 2.502, 17.932], [0.479, 7.757, 21.66], [4.616, 2.503, 21.942], [7.202, 7.748, 23.045], [5.525, 9.882, 15.674], [7.05, 6.041, 19.288], [1.952, 0.757, 23.05], [8.501, 5.992, 23.416], [9.867, 2.502, 21.944], [7.169, 2.436, 19.52], [6.055, 2.501, 23.47], [3.247, 9.509, 23.42], [4.222, 7.657, 17.455], [2.051, 2.293, 19.172], [8.227, 4.238, 19.342], [0.368, 9.385, 18.028], [0.386, 2.664, 18.162], [2.009, 9.777, 19.074], [8.806, 8.845, 15.218], [8.306, 0.727, 19.302], [3.202, 4.255, 21.456], [3.252, 6.007, 23.411], [3.25, 2.51, 23.418], [9.869, 6.001, 21.943], [2.161, 6.979, 15.239], [4.405, 0.795, 17.745], [3.942, 6.055, 19.808], [9.865, 9.504, 21.947], [7.201, 0.747, 23.047], [7.107, 9.548, 19.391], [6.058, 6.001, 23.466], [4.619, 6.004, 21.938], [9.637, 6.026, 19.724], [0.481, 4.252, 21.658], [9.609, 4.196, 17.861], [1.459, 7.451, 18.392], [1.957, 4.255, 23.045], [4.615, 9.505, 21.945], [6.054, 9.5, 23.473], [3.202, 0.761, 21.463], [1.672, 6.478, 13.614], [3.297, 3.161, 14.803], [4.606, 4.277, 17.939], [3.143, 6.712, 12.679], [9.123, 3.38, 15.18], [7.538, 5.98, 15.917], [10.237, 9.75, 14.849], [5.659, 2.643, 15.935], [8.879, 5.106, 15.01], [5.971, 3.957, 13.652], [8.481, 7.505, 16.21], [4.796, 5.6, 15.715], [2.914, 0.992, 14.696], [4.815, 3.908, 14.945], [1.609, 4.617, 18.235], [0.755, 2.283, 13.751], [6.961, 1.077, 14.603], [8.302, 5.286, 13.404], [3.634, 6.85, 15.976], [9.946, 0.766, 18.08]]}, "run_times": ["melt and quench of 2 cells with the learned potential PET-MAD, 64 runs (164 atoms): 2,962 to 7,570 s each on 4 vCPUs (AMD EPYC).", "r²SCAN relaxation, 128 runs (164 atoms): 256 to 1,338 s each on 16 vCPUs (AMD EPYC, Intel Xeon).", "HSE06 single point, 4 runs (164 atoms): 573 to 1,251 s each on 16 vCPUs (AMD EPYC, Intel Xeon)."]}